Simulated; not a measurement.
{"step": "Si2H6* → SiH3SiH2* + H*", "covered_by": "Br*, 12 in the cell, or 8.8 a nm²", "face": "C54-TiSi₂(111)", "about": "Part of a network of reactions for the thermal atomic layer deposition of TiSi2 on itself. The slab was cut from the crystal at rev-vdW-DF2's lattice (a = 4.805, b = 8.267, c = 8.541 Å), and is 6.9 Å thick, with its lowest 42% of atoms held and Si outermost. In rev-vdW-DF2 it had the lowest surface energy of 26 endings of 9 low-index faces that aren't polar, each in its smallest cell, at chemical potentials midway between those of the film's equilibria with its two neighbouring solids. In rev-vdW-DF2's tests of this slab with Cl, CO and an adatom, a finer k-mesh than the energies' moved an energy of adsorption by up to 0.01 eV (1.1%), a wider cell (where the site was the same) by 0.006 eV (0.5%), and more held layers by 0.04 eV (3.5%), where the percentages are of those energies' mean size. The film is taken to be this form of the crystal, though it may grow in another, or be amorphous.", "method": "Plane-wave PAW DFT in our DFT code. rev-vdW-DF2 made the structures and vibrations, from starts that learned potentials proposed, and r²SCAN+rVV10, optB88-vdW and RPBE are single points on those structures. optB88-vdW is close kin to rev-vdW-DF2, so their agreement shows little. RPBE has no dispersion, so it binds large fragments too weakly, to the slab and to each other. A star marks what is adsorbed. Energies are electronic, with no zero-point energy unless they say so. PET-MAD ran with D3 dispersion. The slab is Ti24Si48, with its lowest 30 atoms held, in a cell of 1.36 nm² by 25 Å, with a dipole correction. Its k-mesh is 2×2 shifted for structures and 3×3 for energies, which are extrapolated from a Gaussian smearing of 0.2 eV. Each energy had a search for lower electronic states. rev-vdW-DF2's also tested for a magnet, and the other methods have spin only where it found one. In a bond or a structure the slab's atoms are marked (s) and the layer's (l), and z is from the slab's highest atom under the layer alone. Atoms count as bonded within 1.22 times the sum of their covalent radii plus 0.1 Å, and hollows of different stacking aren't told apart. Wavenumbers are with the slab held still, so by the reduced mass the stretch of a bond to one of its atoms is too low, by up to about half where that atom is much the lighter. The layer is held still too, so the stretch of a heavy atom's bond to one of its light atoms can be several times too low. The layer's copies are spectators, and whatever the equation names is added to them. Every structure has that same count, which stay whole on the slab but are arranged anew, and its energy is taken against the layer alone, as its own search arranged it, which needn't be the lowest way. What is added can squeeze the spectators into the rest of a small cell, which can cost more than on a wide face at this coverage. Only a metal atom that is added, bare or in a complex, may bond to spectators, and not if one of its ligands is their like. Any other bond to one counts as another species, and so as another step. Whether such a layer would form, or last at a process's temperature, isn't tested here. Each reactant and product is at its lowest found, in a cell of its own with the whole layer. But Si2H6* was sought by landing the free molecule, so a lower form may lie behind a barrier. A path may pass through such a form, and the values still count from the given one.", "the_layer_alone_in_rev-vdW-DF2": {"copies_by_their_bonds": {"Br to 1 Si and 1 Ti": 5, "Br to 1 Si": 4, "Br to 1 Si and 2 Ti": 2, "Br to 2 Si and 1 Ti": 1}, "it_rebuilds_the_face": "It moves atoms of the slab by up to about 1.8 Å."}, "search": "The learned potential PET-MAD began 18 scans and 40 guesses with the bonds half made, tried tops in 112 further arrangements of the spectators, and refined the lowest. DFT tried 2 of its lowest paths, and a lower one may exist. Moves between sites, of the spectators too, are taken to be faster than the step.", "known_errors": ["Against 15 barriers of small molecules on Ru, Rh, Ir and NiAl, derived from measurements (three are those of functionals that match molecular beams, one of them RPBE), the mean absolute error was 0.41 eV (46% of the mean size) in rev-vdW-DF2, 0.50 (55%) in r²SCAN+rVV10, 0.35 (39%) in optB88-vdW and 0.16 (18%) in RPBE. On average rev-vdW-DF2 put the 7 from the gas 0.56 eV (77%) too low, the 5 splittings on the surface 0.29 eV (31%) too low and the 3 recombinations 0.28 eV (22%) too high. In rev-vdW-DF2, 29 differences between them of over 0.2 eV (0.87 on average) were 58% off, and 86% had the right sign. So rev-vdW-DF2 missed our pass mark (0.2 eV and 25%, with differences under 50% off and 85% right in sign). RPBE met it. Trends between faces are barely tested. No measured case had a halogen, a precursor or a large ligand, or was on Mo or a silicide.", "That check is of clean faces. Among spectators only two values were checked, water's binding among O on Ru and CO's barrier to burning among O on Rh (with 0.44 of a layer, against the measured 0.5), and the mean absolute error was 0.18 eV (20% of the mean size) in rev-vdW-DF2, 0.33 (37%) in r²SCAN+rVV10, 0.18 (21%) in optB88-vdW and 0.27 (30%) in RPBE. These are too few for a pass.", "A lower arrangement may exist. A fragment that is no step's reactant has seldom had such a start.", "Of 161 random states and tops on covered faces, a search twice as long from another seed found one lower by over 0.1 eV for 29 (18%), by 1.12 eV at most, and only a higher one for 25. It found one for 1 of the 2 that had none.", "In 14 random cases with no spin in the narrower cells, VASP's r²SCAN+rVV10 gave the saddles' heights over their two ends within 0.008 eV of this program's on average (1.0% of their mean size), and 0.04 eV at worst."], "outcome": "The top is a saddle that was converged on DFT's forces, with a negative curvature along its mode. DFT relaxations from its two sides gave the structures before and after it. Those could stop at 0.05 eV/Å, so either may be a shelf and no true minimum.", "top_above_the_reactants_eV": {"covered": {"rev-vdW-DF2": 1.41, "r²SCAN+rVV10": 1.64, "optB88-vdW": 1.6, "RPBE": 2.14, "range": "0.73 eV, 43% of their mean size (0.23 eV without RPBE)"}, "clean": {"rev-vdW-DF2": 0.05, "r²SCAN+rVV10": 0.05, "optB88-vdW": 0.04, "RPBE": 0.0}}, "top_above_the_free_molecule_eV": {"covered": {"r²SCAN+rVV10": 1.35, "optB88-vdW": 1.16, "RPBE": 2.3, "signs": "agree"}, "clean": {"rev-vdW-DF2": -0.53, "r²SCAN+rVV10": -0.56, "optB88-vdW": -0.48, "RPBE": 0.22}}, "top_above_the_products_eV": {"covered": {"rev-vdW-DF2": 1.25, "r²SCAN+rVV10": 1.33, "optB88-vdW": 1.21, "RPBE": 0.91, "range": "0.42 eV, 36% of their mean size (0.12 eV without RPBE)"}, "clean": {"rev-vdW-DF2": 0.38, "r²SCAN+rVV10": 0.41, "optB88-vdW": 0.38, "RPBE": 0.34}}, "reaction_energy_eV": {"covered": {"r²SCAN+rVV10": 0.31, "optB88-vdW": 0.39, "RPBE": 1.23, "signs": "agree"}, "clean": {"rev-vdW-DF2": -0.33, "r²SCAN+rVV10": -0.36, "optB88-vdW": -0.34, "RPBE": -0.34}}, "rise_of_the_top_from_the_clean_face_eV": {"r²SCAN+rVV10": 1.9, "optB88-vdW": 1.64, "RPBE": 2.08, "signs": "agree"}, "rates": {"about": "By transition-state theory, at kT/h over the highest in free energy of the top and the two sides, with no tunnelling, diffusion or count of equivalent paths. Where two fragments meet, a constant is per site, and is to be multiplied by both coverages. The adsorbate's atoms vibrate harmonically on a rigid slab, with imaginary modes and those under 50 cm⁻¹ raised to that, which understates the entropy of what is loosely bound. They leave out the layer's own vibrations and the entropy of its arrangements.", "°C": [200, 300, 400], "forward": {"rev-vdW-DF2_zero_point_change_to_the_top_eV": -0.06, "rev-vdW-DF2_prefactor_over_the_top_at_300_°C_per_s": "2.3e+11", "log10_rate_constant_per_s": {"rev-vdW-DF2": [-3.0, -0.5, 1.3], "r²SCAN+rVV10": [-5.5, -2.6, -0.5], "optB88-vdW": [-5.1, -2.2, -0.2], "RPBE": [-10.9, -7.0, -4.2], "range": [7.9, 6.5, 5.5], "range_without_RPBE": [2.5, 2.1, 1.8]}}, "backward": {"rev-vdW-DF2_zero_point_change_to_the_top_eV": -0.08, "rev-vdW-DF2_prefactor_over_the_top_at_300_°C_per_s": "5.7e+13", "log10_rate_constant_per_s": {"rev-vdW-DF2": [1.1, 3.4, 5.0], "r²SCAN+rVV10": [0.3, 2.7, 4.5], "optB88-vdW": [1.6, 3.8, 5.3], "RPBE": [4.8, 6.5, 7.6], "range": [4.5, 3.8, 3.1], "range_without_RPBE": [1.3, 1.1, 0.8]}}, "from_the_gas": {"about": "Of an ideal gas that is trapped at every collision, and then either leaves or takes this step, on 15 sites a nm². It assumes a free way to where the path begins, which may be a ready hole in the layer, so the real chance may be orders of magnitude lower.", "collisions_per_site_and_s_at_10_Pa": [10000.0, 9300.0, 8600.0], "log10_chance_per_collision_if_the_way_in_is_free": {"rev-vdW-DF2": [-15.0, -12.8, -11.3], "r²SCAN+rVV10": [-17.7, -15.1, -13.2], "optB88-vdW": [-15.8, -13.5, -11.9], "RPBE": [-27.9, -23.5, -20.4], "range": [12.9, 10.7, 9.1], "range_without_RPBE": [2.7, 2.3, 1.9]}}}, "in_rev-vdW-DF2": {"apart": {"Si2H6*": "it lies clear of the slab", "H*": "H to 1 Si and 1 Ti", "SiH3SiH2*": "Si to 2 Si and 1 Ti; H to 1 Ti"}, "along_the_path": {"before": {"eV_against_the_top_on_the_structures_mesh": -1.17, "parting_Si1–H4_Å": 1.52, "bonded": "no bond to the slab"}, "top": {"eV_against_the_top_on_the_structures_mesh": 0.0, "parting_Si1–H4_Å": 1.93, "bonded": "Si to 1 Si; H to 1 Si"}, "after": {"eV_against_the_top_on_the_structures_mesh": -1.22, "parting_Si1–H4_Å": 3.06, "bonded": "Si to 1 Si; H to 1 Si and 1 Ti"}}, "at_the_top": {"bonds_to_the_slab_Å": {"Si1–Si(s)": [2.69], "H4–Si(s)": [1.57]}, "own_bonds_Å": {"Si1–H2": 1.5, "Si1–H3": 1.5, "Si1–Si5": 2.36, "Si5–H6": 1.49, "Si5–H7": 1.49, "Si5–H8": 1.5}, "bader_charge_e": -0.3, "bader_charges_e": {"Si1": 1.39, "H2": -0.61, "H3": -0.63, "H4": -0.6, "Si5": 2.06, "H6": -0.63, "H7": -0.64, "H8": -0.64}, "work_function_eV": {"the_layer_alone": 5.2, "with_it": 5.13}, "wavenumbers_cm-1": "880i 53 73 107 113 127 188 387 409 470 499 575 655 670 830 883 905 914 1687 2096 2130 2136 2167 2180", "to_the_nearest_spectators_Å": ["H3–Br(l) 3.22", "Si1–Br(l) 3.23", "Si1–Br(l) 3.47"], "structure_Å": "Si1 0.00 0.00 2.13; H2 -0.12 1.43 2.58; H3 -1.34 -0.64 2.28; H4 -0.01 0.98 0.47; Si5 1.61 -1.04 3.52; H6 2.73 -0.08 3.75; H7 2.13 -2.32 2.98; H8 0.90 -1.31 4.81; Si(s) 0.12 -0.21 -0.54; Br(l) -3.29 -2.07 0.16; Br(l) 2.65 1.26 0.79; Br(l) -2.89 1.24 0.66"}}, "notes": ["Si2H6* is bound differently on the clean face (Si to 1 Si and 1 Ti; H to 1 Si and 1 Ti), so the two faces' values are of unlike states.", "In RPBE the reactant lies above the free molecule at this structure, so barriers and rates from that state mean little there."], "doubts": ["Some of these results are doubtful; see the notes after them."], "notes_on_the_results": {"doubts": ["Si2H6*, with the layer, moves an atom of the slab by about 1.74 Å, so it doesn't simply lie on the face as that was cut.", "In rev-vdW-DF2 2 of 5 starts of Si2H6* on the clean face didn't stay as they were. The lowest of those became SiH3SiH2* + H*, 0.02 eV below the given state, which may be short-lived.", "H*, with the layer, moves an atom of the slab by about 2.14 Å, so it doesn't simply lie on the face as that was cut.", "SiH3SiH2*, with the layer, moves an atom of the slab by about 1.81 Å, so it doesn't simply lie on the face as that was cut.", "In rev-vdW-DF2 1 of 5 starts of SiH3SiH2* didn't stay as they were. The lowest of those moved an atom of the surface by 2.4 Å, 0.03 eV below the given state, which may be short-lived.", "The top, with the layer, moves an atom of the slab by about 1.76 Å, so it doesn't simply lie on the face as that was cut.", "The layer itself may not last. In rev-vdW-DF2 a structure of it in which one of the slab's atoms left its site lay 0.65 eV lower, and was set aside."]}, "run_times": ["a search for a fragment's layers with the learned potential PET-MAD (96 atoms): 2,700 s on 16 vCPUs (AMD EPYC).", "anneals by molecular dynamics, and relaxations with a learned potential, and not DFT (84 atoms): 110 s on one shared H100.", "relaxations with a learned potential, and not DFT (84 atoms): 3 s on one shared H100.", "rev-vdW-DF2 relaxation of a slab in our DFT code, 5 runs (84 atoms): 79 to 117 s each on 16 vCPUs (AMD EPYC).", "rev-vdW-DF2 single point on a slab in our DFT code, with a search for lower electronic states, 4 runs (84 to 92 atoms): 20 to 773 s each on 16 vCPUs (AMD EPYC, Intel Xeon).", "a search for a fragment's poses with the learned potential PET-MAD (80 atoms): 400 s on 16 vCPUs (AMD EPYC).", "a search for a step's saddles with the learned potential PET-MAD, 2 runs (80 to 92 atoms): 643 to 1,720 s each on 16 vCPUs (AMD EPYC).", "a search for a fragment's poses among spectators with the learned potential PET-MAD (92 atoms): 442 s on 16 vCPUs (AMD EPYC).", "rev-vdW-DF2 search for a saddle and its ends in our DFT code, with the learned potential PET-MAD choosing the steps (92 atoms): 653 s on 16 vCPUs (Intel Xeon).", "r²SCAN+rVV10 single point on a slab in our DFT code, with a search for lower electronic states, 2 runs (84 to 92 atoms): 130 to 221 s each on 16 vCPUs (AMD EPYC, Intel Xeon).", "optB88-vdW single point on a slab in our DFT code, with a search for lower electronic states, 2 runs (84 to 92 atoms): 121 to 135 s each on 16 vCPUs (Intel Xeon).", "RPBE single point on a slab in our DFT code, with a search for lower electronic states, 2 runs (84 to 92 atoms): 41 to 71 s each on 16 vCPUs (AMD EPYC, Intel Xeon).", "rev-vdW-DF2 force constants of an adsorbate by finite differences in our DFT code, 2 runs (92 atoms): 333 to 341 s each on 16 vCPUs (AMD EPYC)."]}